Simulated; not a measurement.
{"formula": "Sr2RhZn3", "space_group": "Pmm2", "property": "optical response and colour of a metal", "method": {"name": "r²SCAN", "program": "dft", "known_error": "In our tests on 21 metals, its reflectance near 633 nm missed the measured one by 4 percentage points in the median, but by 19 to 28 in copper, TiN and AuAl₂, and in an earlier test by 38 in VN."}, "notes": ["The spectrum is that of independent particles, without local fields or spin–orbit coupling. The free electrons' damping isn't calculated, but taken as 0.1 eV. The transitions between bands are smeared by 0.1 eV, and their lifetimes, which would smooth peaks and dips, are left out.", "A reflectance is a flat surface's at normal incidence, and the colour is that of its mirror reflection in daylight. They and ε are means over polarisations. The film is free-standing and has that mean ε, and the sunlight is AM1.5G. The sphere is far smaller than the wavelength, and a value for a range is a mean over photon energy.", "The lowest plasmon is taken as the first energy at which ε₁ rises through zero with an ε₂ under 2, or under 5 if that zero is sharp. The strongest peak of energy loss can lie far higher."], "structure": {"cell": {"a": 4.409, "b": 4.314, "c": 7.618}, "sites": [["Sr", "1a", 0, 0, 0], ["Sr", "1b", 0, 0.5, 0.4644], ["Rh", "1c", 0.5, 0, 0.3127], ["Zn", "1c", 0.5, 0, 0.6371], ["Zn", "1d", 0.5, 0.5, 0.1517], ["Zn", "1d", 0.5, 0.5, 0.8146]], "relaxed_in": "r²SCAN", "starting_structure": "a calculated one from the Alexandria database"}, "values": {"unscreened_plasma_energy_of_free_electrons_eV": 4.62, "least_unscreened_plasma_energy_over_polarisations_eV": 4.18, "polarisation_of_plasmon_and_onset": "along b", "lowest_plasmon_eV": 5.66, "interband_onset_eV": null, "reflectance_percent": {"450 nm": 58, "550 nm": 61, "633 nm": 60, "650 nm": 60}, "permittivity_at_633_nm": {"ε1": -8.1, "ε2": 13}, "interband_ε2": {"0.5 eV": 50, "0.75 eV": 47, "1 eV": 32, "1.25 eV": 18, "1.5 eV": 15, "2 eV": 13, "3 eV": 6.3, "5 eV": 2.5}, "plasmonic_quality_−ε1/ε2_at_633_nm": 0.62, "colour_CIELAB": {"L*": 82, "a*": -1, "b*": 2, "C*": 2}, "sunlight_absorbed_by_an_opaque_piece_percent": 35, "daylight_through_a_10_nm_film_percent": 34, "width_of_hyperbolic_range_eV": 0.0, "absorption_of_a_small_sphere_in_water_um2_per_um3": {"400 to 700 nm": 24, "700 to 1350 nm": 7.6}, "mean_interband_ε2_from_800_to_2500_nm": 31}, "ground_state": {"method": "r²SCAN", "program": "dft", "energy_above_hull_meV_per_atom": 38, "magnetic_order": "none"}, "notes_on_the_results": {"notes": ["The free electrons' plasma energy is 4.62 eV (4.2 along a, 5.3 along b and 4.3 along c). The plasmon is given for light polarised along b, where the crystal conducts best. With the transitions between bands, the lowest plasmon lies at 5.66 eV, where that polarisation's ε₁ rises through zero and ε₂, with the free electrons' part, is 1.6. By axis, the lowest plasmons are: none under 8 eV (a zero at 1.52 eV is too damped) along a, 5.66 eV along b and 5.56 eV (a zero at 0.59 eV is too damped) along c.", "Up to 8 eV, the mean ε₂ of the transitions between bands has a local peak of 3.3 at 6.4 eV. For light polarised along b, the ε₂ of the transitions between bands is already over 1 at 0.3 eV, the lowest energy that is looked at, so no onset is given. A clear window, in which it stays under 1 just above the plasmon, is looked for only where the plasmon lies under 5 eV.", "At 633 nm, by axis, ε is 3.3 + 11i along a, −16 + 16i along b and −12 + 13i along c. Depending on the polarisation, it reflects 39% along a, 73% along b and 69% along c, a contrast of 35 points by the unrounded values.", "Between 0.5 and 5 eV, a small sphere of it in water absorbs with its most prominent peak at 4.35 eV, where its cross-section for each volume is 186 μm² per μm³ and ε is −3.1 + 1.7i for the polarisation that absorbs most. The sphere's plasmon needs ε₁ near −3.5 and a small ε₂.", "From 4.21 eV to 5.66 eV, ε₁ is negative for one polarisation and positive for another, and that is the widest of several such stretches. But to count as hyperbolic it has to be larger in size than ε₂ in both, and no such range is 0.05 eV wide. Within that stretch it comes nearest at 4.72 eV, where ε is 1.6 + 3.5i along a, −1.8 + 1.6i along b and −1.8 + 1.4i along c."]}, "run_times": {"this_property": ["r²SCAN single point with independent-particle optics (6 atoms, 392 k-points, 196-point k-mesh for the optics, 94 bands, k·p interpolation between the k-points): 68 s on 4 vCPUs (AMD EPYC)."]}}